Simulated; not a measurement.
{"film": "amorphous In–Zn oxide (In:Zn = 5:1)", "defect": "an oxygen vacancy", "method": "Plane-wave PAW DFT in VASP 6.6.1, with the potentials In_d, Ga_d_GW, Zn, O and H, at 450 eV, in a periodic amorphous cell of about 72 metal atoms, made self-consistent at the one k-point (¼, ¼, ¼). Each run begins with a rough one in PBEsol, which in a charged cell gives a BRMIX warning, as it starts from neutral atoms. Every run is a single point at a structure that r²SCAN relaxed in our DFT code, in a cell that a learned potential had quenched. A defect's structure is a minimum from a search about one site. It needn't be the lowest there, nor its charge the stable one. The cell has one defect for about 100 O, and a uniform background cancels any charge. Its O are matched to the perfect film's by the least movement, which also names any vacant site, and a distance from the defect is from the nearest of that site and its H. The O K edge is the absorption of X-rays by one O's 1s electron, in the dipole approximation, as the mean of three polarisations. The cell is made self-consistent, without spin, with a whole 1s electron or half of one taken from that O and from the cell, in the meta-GGA r²SCAN or LAK. With that density held, the empty levels are found at four special k-points. A line's energy is its level, plus the cost in total energy of the whole hole in the same functional, plus one constant for each method, which puts crystalline ZnO's highest peak at 537.6 eV, the median of seven published spectra, which span 1.1 eV. Lines are Gaussians, 1 eV wide at half height, and there are no vibrations or excitations of a second electron. Everything is for 528 to 548 eV. The edge is where the cross-section first reaches 0.25 Mb, the mean energy is weighted by it, and a peak is a maximum that stands out by 3% of the highest. An initial-state shift is the depth of r²SCAN's 1s level with no hole, less the mean in the perfect cell. For that, the levels of the half of the atoms that lie furthest from the defect are aligned with the perfect cell's. The O is the hydroxyl's, or at a vacancy the one within 4 Å whose level the vacancy changes most, up or down. It's compared with the O at the same site of the perfect film. A film's spectrum would be the mean over all its O. The initial-state shifts aren't corrected for the charged defect's periodic images or background. In, Ga and Zn count as bonded to O within 2.65, 2.35 and 2.5 Å, and to H within 2.45, 2.2 and 2.25, and H to O within 1.3.", "film's_making": "The film is modelled by 7 cubic, periodic and stoichiometric cells of 174 atoms, with no surface and no hydrogen of their own. A learned potential cooled each from a melt, at 30 K/ps from 1,900 to 700 K, at no pressure. Most compositions were cooled more slowly, but those like this one then tend to crystallise. 1 more of this film's cells was dropped for beginning to crystallise. r²SCAN relaxed the cells to zero pressure, though a cube keeps a shear stress of about 1 GPa, and aged them: it put a vacancy (neutral, and +2) or a proton at each O, or a hydride beside each metal atom, relaxed, undid that and relaxed again, and kept any form that was over 0.04 eV lower with no O–O or metal–metal bond. A wider search can still find lower ones. A sputtered or ALD film isn't made so, and its structure may differ.", "known_errors": "At three sites in r²SCAN with a whole hole, a 3×3×3 mesh in place of the four k-points changed the cross-section by 1% on average, and moved the edge and peaks by at most 0.1 eV, though a faint peak can come or go. No larger cell was tried, and no second code has repeated a spectrum.", "lab_check": "Six measured peaks of crystalline β-Ga₂O₃, In₂O₃ and Mg(OH)₂ were compared with our nearest ones. On the scale that we had fixed beforehand, from the highest peaks of ZnO and MgO, r²SCAN's with a whole hole were 1.0 eV off on average, or 30% of the peaks' spacing, which misses our bar of 15%. That matched different peaks of MgO, so after seeing the spectra we set the scale here on ZnO alone. On it the miss is 0.5 eV (15%) with a whole hole in either functional, which is no fresh test. Half a hole does as well on the oxides, but gives no separate first peak in the hydroxide. The heights weren't checked, and we found no measured spectrum of a film like these or of a defect.", "series": "O K edges: oxygen vacancies in amorphous In–Zn oxide (In:Zn = 5:1)", "cell": {"name": "cell 1, site 137", "atoms_with_no_defect": "In60 Zn12 O102", "side_Å": 13.3, "film's_density_g/cm³": 6.63}, "charge": "+2", "metals_about_the_vacant_site_in_the_perfect_film": "In3", "atoms_within_4_Å_of_the_defect_or_described_below,_by_their_numbers_in_this_cell,_xyz_in_Å": "the vacant site: 0.00 0.00 0.00; O 141: -0.80 -1.41 0.53; In 42: 1.49 -1.31 -0.11; O 114: 1.98 0.81 -0.09; In 35: -0.98 0.08 2.03; In 39: -1.91 1.68 -1.01; O 145: -1.97 -0.26 -1.93; O 164: -2.57 0.86 0.77; O 73: 1.62 -0.59 2.28; O 138: -0.37 3.04 -0.14; O 158: -0.04 1.87 2.62; O 89: 1.01 -2.55 -1.70; In 52: 2.11 1.43 1.99; In 21: -2.73 -1.80 -0.67; In 6: -0.46 -3.08 1.81; O 133: 1.46 -3.20 0.96; In 3: 2.31 2.98 -0.75; O 97: -0.55 -1.44 3.60", "O": "atom 141", "is": "the most changed O within 4 Å", "neighbours_(and_how_many_O_each_metal_has)": "In at 2.11 Å (5 O), In at 2.13 Å (6 O), In at 2.30 Å (5 O), In at 2.38 Å (6 O)", "from_the_defect_Å": 1.7, "in_the_perfect_film": "Zn at 2.07 Å (5 O), In at 2.08 Å (5 O), In at 2.10 Å (6 O), In at 2.20 Å (6 O)", "moved_from_there_Å": 1.21, "initial-state_shift_in_r²SCAN_eV": 0.81, "of_which_the_change_from_the_perfect_film_eV": 0.88, "absorption_in_the_perfect_film": {"cross-section_in_Mb_at_every_0.5_eV_from_528_eV": {"r²SCAN, whole hole": "0.00 0.00 0.00 0.00 0.01 0.04 0.12 0.29 0.54 0.80 0.91 0.85 0.77 0.73 0.67 0.55 0.43 0.42 0.46 0.51 0.60 0.69 0.73 0.69 0.65 0.66 0.65 0.60 0.55 0.52 0.50 0.49 0.46 0.43 0.38 0.36 0.35 0.36 0.39 0.41 0.41", "r²SCAN, half a hole": "0.00 0.00 0.00 0.01 0.03 0.08 0.17 0.30 0.54 0.83 0.97 0.93 0.87 0.88 0.81 0.61 0.52 0.51 0.53 0.58 0.67 0.77 0.80 0.75 0.76 0.81 0.78 0.73 0.68 0.67 0.65 0.60 0.54 0.48 0.44 0.42 0.41 0.43 0.47 0.48 0.47", "LAK, whole hole": "0.00 0.00 0.00 0.00 0.01 0.05 0.15 0.34 0.57 0.78 0.85 0.79 0.74 0.71 0.65 0.52 0.41 0.41 0.46 0.50 0.56 0.64 0.68 0.66 0.63 0.65 0.62 0.57 0.54 0.51 0.50 0.48 0.46 0.41 0.37 0.36 0.34 0.36 0.39 0.42 0.40"}, "peaks_in_eV_(and_Mb)": {"r²SCAN, whole hole": "533.0 (0.91), 539.0 (0.73)", "r²SCAN, half a hole": "533.0 (0.97), 538.8 (0.80), 540.5 (0.81)", "LAK, whole hole": "532.9 (0.85), 539.0 (0.68)"}, "edge_eV": {"r²SCAN, whole hole": 531.4, "r²SCAN, half a hole": 531.33, "LAK, whole hole": 531.29}, "mean_energy_eV": {"r²SCAN, whole hole": 538.79, "r²SCAN, half a hole": 538.92, "LAK, whole hole": 538.79}}, "absorption_with_the_defect": {"cross-section_in_Mb_at_every_0.5_eV_from_528_eV": {"r²SCAN, whole hole": "0.00 0.00 0.00 0.00 0.01 0.03 0.10 0.30 0.73 1.09 1.19 1.11 0.94 0.66 0.46 0.39 0.43 0.53 0.59 0.68 0.66 0.57 0.54 0.53 0.57 0.60 0.57 0.54 0.51 0.43 0.34 0.28 0.29 0.30 0.31 0.34 0.32 0.27 0.28 0.31 0.32", "r²SCAN, half a hole": "0.00 0.00 0.00 0.00 0.02 0.07 0.17 0.39 0.73 1.10 1.35 1.29 1.07 0.82 0.59 0.51 0.57 0.64 0.76 0.81 0.74 0.67 0.63 0.66 0.73 0.73 0.72 0.71 0.64 0.49 0.38 0.37 0.37 0.37 0.39 0.37 0.32 0.30 0.34 0.35 0.34", "LAK, whole hole": "0.00 0.00 0.00 0.00 0.01 0.04 0.11 0.35 0.80 1.10 1.13 1.03 0.88 0.63 0.45 0.40 0.42 0.50 0.58 0.67 0.65 0.54 0.51 0.49 0.53 0.58 0.57 0.54 0.51 0.44 0.35 0.29 0.29 0.30 0.30 0.33 0.31 0.27 0.27 0.31 0.31"}, "peaks_in_eV_(and_Mb)": {"r²SCAN, whole hole": "533.0 (1.19), 537.7 (0.69), 540.4 (0.60), 545.6 (0.34)", "r²SCAN, half a hole": "533.1 (1.36), 537.4 (0.81), 540.2 (0.73)", "LAK, whole hole": "532.8 (1.14), 537.6 (0.68), 540.6 (0.58), 545.6 (0.33)"}, "edge_eV": {"r²SCAN, whole hole": 531.42, "r²SCAN, half a hole": 531.22, "LAK, whole hole": 531.35}, "mean_energy_eV": {"r²SCAN, whole hole": 538.02, "r²SCAN, half a hole": 538.06, "LAK, whole hole": 537.99}}, "change_from_the_perfect_film_eV": {"edge": {"r²SCAN, whole hole": 0.03, "r²SCAN, half a hole": -0.11, "LAK, whole hole": 0.07}, "mean energy": {"r²SCAN, whole hole": -0.77, "r²SCAN, half a hole": -0.86, "LAK, whole hole": -0.79}}, "run_times": ["r²SCAN ground state, with core levels and field gradients, in VASP, 2 runs (173 to 174 atoms): 657 to 740 s each on 16 vCPUs (AMD EPYC).", "r²SCAN single point with a core hole, and its absorption at that density, in VASP, 2 runs (173 to 174 atoms): 2,289 to 3,186 s each on 16 vCPUs (AMD EPYC, Intel Xeon).", "r²SCAN single point with half a core hole, and its absorption at that density, in VASP, 2 runs (173 to 174 atoms): 1,652 to 2,066 s each on 16 vCPUs (AMD EPYC).", "LAK single point with a core hole, and its absorption at that density, in VASP, 2 runs (173 to 174 atoms): 2,238 to 2,909 s each on 16 vCPUs (AMD EPYC).", "LAK ground state, with core levels and field gradients, in VASP, 2 runs (173 to 174 atoms): 873 to 945 s each on 16 vCPUs (AMD EPYC)."]}